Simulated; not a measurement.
{"material": "amorphous MgSiO₃ on Ge₇Sn", "family": "amorphous insulators on silicon, germanium and other cubic channels", "design": {"channel": "Ge7Sn", "host": "Mg", "guest": "Si", "share": 0.5, "nitrogen": 0}, "what": "one cell of amorphous MgSiO₃", "formula": "Mg24O72Si24", "method": "Quenched from the melt with the learned potential PET-MAD, which also gave the vibrations, and relaxed with its cell in r²SCAN (our DFT code). The gap with vibrations is from one snapshot, so its difference from the gap at rest is noisy. A gap is at Γ. It passes over one filled level for every 20 anions, and up to as many empty ones that are spread over fewer than ten atoms. The optical permittivity is from r²SCAN in VASP.", "check_against_measurements": {"summary": "This method failed its check, against internal photoemission from one group on 12 channels and photoemission from seven groups on silicon. Between channels, a change in the insulator's conduction edge over the channel's valence edge was 0.68 eV off (root mean square), where 0.5 was allowed and predicting no change gives 0.70. A change of insulator was 0.69 eV off for electrons, against 0.64, and 0.87 for holes, against 0.92. Without silica, both were about twice as far off as predicting no change. Against internal photoemission, the conduction edges of insulators other than silica lay 0.5 eV too low on silicon, on average, and 0.5 eV too high on germanium. Barriers for holes were 0.7 eV too high on average, and Al₂O₃'s and HfO₂'s on silicon 0.9 to 2.3 eV too high. Nine of the alloy channels weren't compared, SiGe among them. The channel's gap, which the barrier for electrons subtracts, is unchecked, as are the density, the permittivity and the bonds.", "properties": {}}, "caveats": ["By our own rule, a cell is partly crystallised if its cations' strongest Bragg peak is over half a perfect crystal's. Glassy ones have 0.15 to 0.4 of it, and some lie between.", "The hybrid's gaps of these glasses can miss those of real films by about 2 eV either way. Silica's is 9.9 eV against a measured 8.9 (Afanas'ev and Stesmans, 2000)."], "quench_ps": 13.8, "partly_crystallised": false, "density_g_cm3": 2.545, "optical_permittivity_zz": 2.374, "gap_ev": {"r2scan": 4.681, "hse06": 5.79, "dielectric_dependent_pbe0": 8.255, "dielectric_dependent_pbe0_with_vibrations": 7.88}, "cations": {"Mg": {"anions_around": 4.667, "median_bond_angstrom": 2.028}, "Si": {"anions_around": 4.0, "median_bond_angstrom": 1.628}}, "largest_force_left_ev_angstrom": 0.029, "structure_from_learned_potential": {"lattice_angstrom": [[11.652, 0.0, 0.0], [0.0, 11.652, 0.0], [0.0, 0.0, 11.652]], "sites_fractional": [["O", 0.9485, 0.2694, 0.7585], ["O", 0.85, 0.4067, 0.1138], ["O", 0.3292, 0.9628, 0.2633], ["O", 0.8974, 0.8298, 0.867], ["O", 0.0093, 0.3372, 0.9592], ["O", 0.5514, 0.0217, 0.238], ["O", 0.1809, 0.1112, 0.0781], ["Si", 0.1172, 0.7046, 0.1352], ["Si", 0.5644, 0.129, 0.7926], ["O", 0.095, 0.9447, 0.8858], ["O", 0.7091, 0.6528, 0.2065], ["O", 0.7735, 0.0286, 0.2629], ["O", 0.63, 0.4496, 0.623], ["O", 0.5604, 0.2569, 0.5185], ["Mg", 0.639, 0.2298, 0.0269], ["O", 0.3199, 0.6414, 0.3233], ["Si", 0.2482, 0.0802, 0.4908], ["Mg", 0.3217, 0.0502, 0.7254], ["Si", 0.1485, 0.5596, 0.7575], ["Si", 0.9904, 0.3834, 0.8265], ["O", 0.2223, 0.1718, 0.391], ["Si", 0.4271, 0.484, 0.0988], ["Si", 0.426, 0.3195, 0.9092], ["Mg", 0.1983, 0.3198, 0.4696], ["Si", 0.9704, 0.9399, 0.8223], ["Si", 0.9961, 0.6829, 0.6003], ["Mg", 0.351, 0.7344, 0.6733], ["O", 0.3807, 0.5711, 0.9978], ["O", 0.3865, 0.093, 0.5182], ["Mg", 0.5718, 0.9162, 0.9776], ["Mg", 0.3755, 0.4676, 0.6536], ["Mg", 0.8245, 0.1783, 0.8238], ["O", 0.3134, 0.048, 0.8965], ["O", 0.8949, 0.504, 0.3102], ["Si", 0.0129, 0.9068, 0.2374], ["Si", 0.4291, 0.9929, 0.1719], ["Mg", 0.2563, 0.8901, 0.8828], ["O", 0.5991, 0.7388, 0.987], ["O", 0.7417, 0.8328, 0.4645], ["O", 0.5418, 0.6598, 0.3584], ["Si", 0.9115, 0.2739, 0.4749], ["O", 0.9839, 0.5705, 0.5195], ["Mg", 0.9156, 0.1204, 0.2498], ["O", 0.7813, 0.2913, 0.9482], ["O", 0.4309, 0.521, 0.4921], ["Mg", 0.208, 0.0863, 0.2469], ["O", 0.5281, 0.2182, 0.9005], ["O", 0.1057, 0.4276, 0.7597], ["O", 0.0545, 0.0297, 0.2866], ["Si", 0.4186, 0.6416, 0.4278], ["Mg", 0.5624, 0.4211, 0.4698], ["O", 0.6436, 0.5479, 0.8295], ["Mg", 0.1431, 0.9158, 0.6195], ["Mg", 0.2836, 0.8374, 0.3704], ["O", 0.8392, 0.3961, 0.5012], ["O", 0.567, 0.0003, 0.8334], ["O", 0.8677, 0.7402, 0.6138], ["O", 0.9281, 0.1819, 0.0948], ["Si", 0.669, 0.0829, 0.1915], ["O", 0.0628, 0.788, 0.5434], ["O", 0.1193, 0.8114, 0.2274], ["Mg", 0.0175, 0.1607, 0.6421], ["Si", 0.2456, 0.5269, 0.2791], ["O", 0.3437, 0.3129, 0.571], ["O", 0.6551, 0.6828, 0.6353], ["O", 0.2104, 0.9505, 0.4654], ["O", 0.3092, 0.2611, 0.9563], ["Mg", 0.7079, 0.2808, 0.607], ["Mg", 0.0371, 0.0629, 0.0131], ["O", 0.9988, 0.6764, 0.0719], ["O", 0.0415, 0.6495, 0.7293], ["O", 0.1757, 0.5895, 0.8921], ["O", 0.6784, 0.053, 0.0502], ["O", 0.4419, 0.9013, 0.0728], ["Si", 0.6053, 0.5646, 0.6963], ["O", 0.9659, 0.9402, 0.1107], ["O", 0.7938, 0.6215, 0.0105], ["Mg", 0.7761, 0.3554, 0.2632], ["O", 0.4107, 0.3988, 0.8035], ["Si", 0.8969, 0.3019, 0.0361], ["O", 0.6441, 0.4542, 0.3236], ["O", 0.2785, 0.8874, 0.7116], ["Si", 0.2984, 0.1307, 0.0069], ["O", 0.5296, 0.5522, 0.1574], ["O", 0.6735, 0.2235, 0.1911], ["O", 0.7491, 0.836, 0.1129], ["Si", 0.7473, 0.7184, 0.5409], ["O", 0.7687, 0.607, 0.4609], ["Si", 0.8767, 0.5203, 0.4434], ["O", 0.0427, 0.278, 0.5169], ["O", 0.1995, 0.4495, 0.3764], ["Mg", 0.9324, 0.6687, 0.9071], ["O", 0.3953, 0.1179, 0.1096], ["Si", 0.6089, 0.5764, 0.2693], ["O", 0.2213, 0.7393, 0.0463], ["O", 0.3288, 0.454, 0.1887], ["O", 0.6813, 0.1826, 0.7421], ["O", 0.1475, 0.5857, 0.1995], ["O", 0.901, 0.0465, 0.8911], ["O", 0.9849, 0.9746, 0.6845], ["O", 0.3783, 0.7525, 0.4986], ["Mg", 0.7614, 0.4775, 0.9203], ["Mg", 0.5068, 0.6435, 0.8837], ["Si", 0.7058, 0.7121, 0.0708], ["Mg", 0.8946, 0.5656, 0.1553], ["O", 0.8866, 0.2527, 0.3408], ["Mg", 0.8275, 0.9459, 0.0161], ["O", 0.4856, 0.3793, 0.027], ["O", 0.1855, 0.1016, 0.6186], ["Si", 0.2807, 0.6577, 0.9511], ["O", 0.9074, 0.4947, 0.8434], ["O", 0.4576, 0.1576, 0.7032], ["O", 0.9228, 0.8522, 0.3277], ["Si", 0.4397, 0.2129, 0.57], ["Mg", 0.7588, 0.8608, 0.2903], ["O", 0.8487, 0.1848, 0.5614], ["O", 0.2505, 0.5844, 0.6718], ["Mg", 0.9141, 0.8742, 0.4971], ["O", 0.4727, 0.6093, 0.7141], ["O", 0.3516, 0.7397, 0.8669]]}, "structure_after_r2scan": {"lattice_angstrom": [[12.093, 0.221, 0.053], [0.221, 11.454, 0.135], [0.053, 0.135, 11.357]], "sites_fractional": [["O", 0.9658, 0.2609, 0.765], ["O", 0.8383, 0.404, 0.1039], ["O", 0.3292, 0.9677, 0.2725], ["O", 0.9238, 0.8182, 0.8345], ["O", 0.0046, 0.3219, 0.9707], ["O", 0.5404, 0.0548, 0.2578], ["O", 0.1748, 0.1095, 0.0766], ["Si", 0.1207, 0.7037, 0.1252], ["Si", 0.5548, 0.1172, 0.797], ["O", 0.0865, 0.9655, 0.8747], ["O", 0.7062, 0.6644, 0.2015], ["O", 0.7621, 0.0324, 0.2595], ["O", 0.622, 0.4379, 0.6163], ["O", 0.5455, 0.2493, 0.5108], ["Mg", 0.6353, 0.2446, 0.0197], ["O", 0.3185, 0.6523, 0.3275], ["Si", 0.2485, 0.0791, 0.4901], ["Mg", 0.3251, 0.0371, 0.7277], ["Si", 0.1593, 0.5485, 0.759], ["Si", 0.0003, 0.3751, 0.8334], ["O", 0.216, 0.175, 0.3898], ["Si", 0.4365, 0.4798, 0.11], ["Si", 0.4191, 0.3143, 0.912], ["Mg", 0.1862, 0.3222, 0.4719], ["Si", 0.9661, 0.9454, 0.8141], ["Si", 0.0012, 0.6801, 0.5984], ["Mg", 0.3519, 0.7296, 0.6763], ["O", 0.3806, 0.5738, 0.0164], ["O", 0.3821, 0.0859, 0.5132], ["Mg", 0.5816, 0.9152, 0.9931], ["Mg", 0.3807, 0.4635, 0.6486], ["Mg", 0.8245, 0.1791, 0.7862], ["O", 0.3071, 0.0344, 0.9008], ["O", 0.9062, 0.5006, 0.2969], ["Si", 0.0093, 0.9052, 0.238], ["Si", 0.4337, 0.9997, 0.1889], ["Mg", 0.2359, 0.885, 0.8849], ["O", 0.6054, 0.736, 0.9799], ["O", 0.7461, 0.8477, 0.4779], ["O", 0.5362, 0.6645, 0.3477], ["Si", 0.9002, 0.2827, 0.4936], ["O", 0.9963, 0.5779, 0.5031], ["Mg", 0.9037, 0.1186, 0.2644], ["O", 0.7806, 0.2898, 0.9324], ["O", 0.432, 0.5181, 0.4848], ["Mg", 0.1987, 0.0822, 0.2492], ["O", 0.5193, 0.2114, 0.9021], ["O", 0.1165, 0.4161, 0.7721], ["O", 0.0478, 0.0301, 0.2856], ["Si", 0.4221, 0.6454, 0.4252], ["Mg", 0.5569, 0.4145, 0.458], ["O", 0.6447, 0.5367, 0.8271], ["Mg", 0.1402, 0.9151, 0.6203], ["Mg", 0.2877, 0.836, 0.3747], ["O", 0.8513, 0.4173, 0.5063], ["O", 0.5536, 0.9861, 0.8396], ["O", 0.8729, 0.7301, 0.618], ["O", 0.904, 0.1675, 0.0957], ["Si", 0.6553, 0.101, 0.2008], ["O", 0.0592, 0.7934, 0.5483], ["O", 0.1121, 0.8055, 0.2244], ["Mg", 0.0402, 0.1589, 0.6527], ["Si", 0.2563, 0.5323, 0.2849], ["O", 0.3364, 0.3095, 0.5699], ["O", 0.6668, 0.6678, 0.6262], ["O", 0.2072, 0.9508, 0.4652], ["O", 0.3039, 0.2566, 0.9503], ["Mg", 0.6768, 0.2698, 0.6101], ["Mg", 0.034, 0.0653, 0.011], ["O", 0.0093, 0.6664, 0.0641], ["O", 0.0509, 0.6348, 0.7261], ["O", 0.1915, 0.5807, 0.8935], ["O", 0.6617, 0.0709, 0.0572], ["O", 0.4741, 0.894, 0.1118], ["Si", 0.6071, 0.5565, 0.6906], ["O", 0.9626, 0.9376, 0.108], ["O", 0.8039, 0.629, 0.0038], ["Mg", 0.7753, 0.3605, 0.2642], ["O", 0.4099, 0.4026, 0.8064], ["Si", 0.8837, 0.2925, 0.0294], ["O", 0.6552, 0.4641, 0.3304], ["O", 0.269, 0.8791, 0.7135], ["Si", 0.2912, 0.1247, 0.0068], ["O", 0.5476, 0.5392, 0.1486], ["O", 0.669, 0.2422, 0.194], ["O", 0.7459, 0.8498, 0.0957], ["Si", 0.7583, 0.721, 0.5409], ["O", 0.7892, 0.6294, 0.4381], ["Si", 0.8902, 0.5315, 0.4312], ["O", 0.0317, 0.2689, 0.5179], ["O", 0.1971, 0.4607, 0.3824], ["Mg", 0.9419, 0.6644, 0.896], ["O", 0.3859, 0.1128, 0.1081], ["Si", 0.6133, 0.5827, 0.2633], ["O", 0.2136, 0.7523, 0.0273], ["O", 0.3548, 0.453, 0.2176], ["O", 0.668, 0.167, 0.746], ["O", 0.1767, 0.5851, 0.1805], ["O", 0.8846, 0.043, 0.883], ["O", 0.9816, 0.989, 0.6708], ["O", 0.3854, 0.7556, 0.5021], ["Mg", 0.7701, 0.4814, 0.9164], ["Mg", 0.5119, 0.6443, 0.8822], ["Si", 0.7126, 0.7203, 0.0612], ["Mg", 0.903, 0.5581, 0.1384], ["O", 0.8671, 0.2483, 0.3604], ["Mg", 0.8176, 0.9938, 0.044], ["O", 0.477, 0.3684, 0.0329], ["O", 0.1941, 0.1019, 0.6236], ["Si", 0.2867, 0.6551, 0.9507], ["O", 0.9174, 0.4896, 0.8455], ["O", 0.4525, 0.148, 0.7023], ["O", 0.9201, 0.8588, 0.3334], ["Si", 0.4303, 0.206, 0.5662], ["Mg", 0.7611, 0.8609, 0.2959], ["O", 0.8301, 0.2089, 0.5912], ["O", 0.256, 0.5768, 0.6693], ["Mg", 0.9133, 0.8862, 0.5133], ["O", 0.4805, 0.6087, 0.7069], ["O", 0.359, 0.7329, 0.8642]]}, "run_times": ["r²SCAN and HSE06 on the channel's crystal in our DFT code (8 atoms): 55 s on 16 vCPUs (Intel Xeon).", "melt, quench and vibrations of the glass with PET-MAD, 6 runs (120 atoms): 3,242 to 4,259 s each on 4 vCPUs (AMD EPYC).", "r²SCAN relaxation of the glass in our DFT code, 6 runs (120 atoms): 161 to 710 s each on 16 vCPUs (Intel Xeon).", "levels of the glass in our DFT code, once with HSE06 and twice with dielectric-dependent PBE0, 6 runs (120 atoms): 285 to 844 s each on 16 vCPUs (AMD EPYC, Intel Xeon).", "melt and quench of the insulator on the channel with PET-MAD, 10 runs (259 atoms): 1,016 to 1,656 s each on 16 vCPUs (AMD EPYC).", "r²SCAN relaxation of the stack in our DFT code, 10 runs (259 atoms): 258 to 448 s each on 16 vCPUs (AMD EPYC, Intel Xeon)."]}